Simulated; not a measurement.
{"formula": "VO(TeO3)", "space_group": "P2_1/c", "property": "dielectric response", "method": {"name": "r²SCAN+U (U = 1 eV on V) finite displacements for the vibrations and the Born charges, by forces and Berry phases, and HSE06 perturbation theory for the electronic permittivity, at 0 K, in its magnetic order", "program": "dft", "known_error": "In our tests of this method on magnetic insulators in which HSE06 gave a value, most of them with a U, the electronic permittivity was typically 5% from the measured one (12 crystals, whose mean errors reached 10%), and the static one typically 7% (15, many measured at room temperature, whose mean errors reached 21%)."}, "notes": ["Perturbation theory here doesn't take r²SCAN with spin, so the electronic permittivity is HSE06's, on the same structure.", "The indices and the reflectance, at normal incidence, hold well below the gap and above the vibrations, and the polarisability is by Clausius and Mossotti's relation. A single permittivity is a mean over directions, and the single index and the reflectance follow from the mean electronic permittivity. The principal indices are listed lowest first, and the birefringence is their spread.", "Tensors have x along a and y in the plane of a and b, and a Born tensor is that of the atom at its site's listed position, with a row for each direction of the field. An element's sites are numbered in the structure's order.", "The listed frequencies are harmonic, at Γ and transverse, with each degenerate set given once. Stability away from Γ wasn't calculated.", "The values leave out spin–orbit coupling.", "The remaining notes are on the crystal's structure and ground state.", "r²SCAN+U can choose the wrong magnetic order, or give one to a crystal that really has none.", "A U can give moments to a compound with one d electron that really has none, as it does the metal SrVO₃, and VO₂, whose ions really pair."], "caution": "Some of these results are doubtful; see the notes after them.", "values": {"static_permittivity": 13.7, "electronic_permittivity": 4.92, "ionic_permittivity": 8.76, "refractive_index": 2.22, "principal_refractive_indices": [2.158, 2.178, 2.313], "birefringence": 0.155, "reflectance_below_the_gap": 0.143, "electronic_polarisability_Å3_per_formula_unit": 10.4, "static_permittivity_tensor": [[12.0, 0, -1.5], [0, 12.2, 0], [-1.5, 0, 16.8]], "electronic_permittivity_tensor": [[4.81, 0, -0.19], [0, 4.66, 0], [-0.19, 0, 5.28]], "born_charges_e": [{"site": "V", "mean": 4.58, "tensor": [[3.66, -0.2, 0.01], [0.07, 4.89, 0.55], [-0.46, 0.65, 5.2]]}, {"site": "Te", "mean": 4.63, "tensor": [[5.0, -0.91, -0.74], [-0.67, 3.96, -0.26], [-0.28, -0.4, 4.91]]}, {"site": "O1", "mean": -2.27, "tensor": [[-1.64, -0.67, -0.1], [-0.6, -1.48, 0.18], [-0.2, 0, -3.67]]}, {"site": "O2", "mean": -2.52, "tensor": [[-2.62, -1.19, 1.3], [-0.69, -2.35, -0.37], [1.52, 0.36, -2.6]]}, {"site": "O3", "mean": -1.99, "tensor": [[-1.63, -0.33, -0.21], [-0.34, -2.48, 0.66], [-0.01, 0.87, -1.86]]}, {"site": "O4", "mean": -2.43, "tensor": [[-2.77, 2.13, -0.27], [1.51, -2.54, 0.22], [-0.58, 0.51, -1.98]]}], "infrared_active_frequencies_cm-1": [71, 82, 129, 151, 164, 178, 188, 194, 229, 246, 264, 264, 285, 296, 301, 346, 362, 365, 370, 392, 432, 448, 487, 525, 536, 563, 597, 622, 639, 729, 731, 817, 820], "permittivity_that_each_adds": [0.57, 0.0, 0.02, 0.07, 0.3, 0.1, 0.32, 0.15, 0.06, 0.02, 0.46, 0.51, 0.12, 0.09, 0.39, 0.26, 0.31, 0.18, 0.61, 0.95, 0.03, 0.77, 0.08, 0.32, 0.52, 0.86, 0.03, 0.39, 0.01, 0.0, 0.15, 0.05, 0.08], "other_optical_frequencies_cm-1": [91, 95, 121, 134, 140, 150, 172, 181, 198, 217, 230, 231, 263, 267, 288, 314, 322, 324, 339, 355, 409, 414, 449, 455, 484, 484, 513, 522, 621, 632, 641, 733, 737, 749, 804, 806], "highest_polar_longitudinal_frequency_cm-1": 872}, "structure": {"cell": {"a": 5.114, "b": 4.944, "c": 12.675, "beta": 106}, "sites": [["V", "4e", 0.1182, 0.2237, 0.067], ["Te", "4e", 0.3223, 0.195, 0.3341], ["O", "4e", 0.0723, 0.0769, 0.2019], ["O", "4e", 0.126, 0.0491, 0.4304], ["O", "4e", 0.2391, 0.548, 0.5142], ["O", "4e", 0.4456, 0.1121, 0.6597]], "relaxed_in": "r²SCAN+U (U = 1 eV on V)", "starting_structure": "a calculated one from the Materials Project"}, "ground_state": {"method": "r²SCAN+U", "program": "dft", "energy_above_hull_meV_per_atom": 0, "magnetic_order": "ferromagnetic"}, "notes_on_the_results": {"notes": ["Of the 8.76 that the ions add to the mean permittivity, 0.95 comes from the vibration at 392 cm⁻¹ (kinetic energy 60% O and 37% V), 0.86 from that at 563 cm⁻¹ (92% O) and 0.77 from that at 448 cm⁻¹ (79% O and 20% V). The lowest vibration that adds 0.1 or more is at 71 cm⁻¹ (47% Te, 28% V and 25% O), and adds 0.57. The polar vibrations' mean frequency, weighted by what each adds and taken over inverse squares, is 211 cm⁻¹.", "The lowest optical vibration's kinetic energy is 47% Te, 28% V and 25% O, and the highest one's 81% O and 19% V.", "Where the gap without exact exchange is narrow or closed, as it is here, HSE06's electronic permittivity can be far off.", "The structure's symmetry forbids piezoelectricity.", "For comparison, the crystal was relaxed again and calculated wholly in PBEsol, with a U of 2.4 eV on V. Its volume there is 2.9% smaller. That gives a mean electronic permittivity of 6.60 and a static one of 18.2, with the lowest vibration at 74 cm⁻¹. That relaxation, and any run in PBEsol with phonons or Berry phases, count in this record's times, but not in its values.", "The remaining notes are on the crystal's structure and ground state.", "Another structure of this formula, a measured one (COD 1530411) in space group P2_1/c too but with its atoms arranged differently, lies 10 meV per atom above the crystal.", "The gap depends on the magnetic order: on the k-points of the final runs in r²SCAN+U, an order with opposed spins at +1.2 meV per V has a gap about 0.4 eV wider than the given order's."]}, "run_times": {"this_property": ["r²SCAN+U finite-difference Γ-point phonons with their ground state (24 atoms, 80 k-points, spin-polarised): 29 min on 16 vCPUs (AMD EPYC).", "r²SCAN+U single point with Berry-phase polarisation, 37 runs (24 atoms, 192 k-points, spin-polarised): 3.3 to 13 min each on 16 vCPUs, summing to 3.9 h.", "HSE06 single point (24 atoms, 32 k-points, spin-polarised): 7.4 min on 16 vCPUs (AMD EPYC).", "HSE06 DFPT permittivity and Born charges with their ground state (24 atoms, 32 k-points, spin-polarised): 76 min on 32 vCPUs (AMD EPYC).", "PBEsol+U single point, 4 runs (24 atoms, spin-polarised): from 15 s (18 k-points, light settings) to 26 s (32 k-points) on 4 vCPUs (AMD EPYC), summing to 75 s.", "PBEsol+U single point (24 atoms, 120 k-points, spin-polarised): 22 s on 16 vCPUs (AMD EPYC).", "PBEsol+U search for the lowest filling of the orbitals, 2 runs (24 atoms, 8 k-points, spin-polarised, light settings): 12 to 24 s each on 4 vCPUs (AMD EPYC).", "PBEsol+U relaxation (24 atoms, 32 k-points, spin-polarised, 9 steps): 34 s on 16 vCPUs (AMD EPYC).", "PBEsol+U single point with band energies, 2 runs (24 atoms, 120 k-points, spin-polarised): 16 s (bands at 15 k-points) and 45 s (bands at 84 k-points) on 16 vCPUs (AMD EPYC).", "PBEsol+U DFPT Γ-point phonons, permittivity and Born charges with their ground state (24 atoms, 80 k-points, 320-point k-mesh for the field's response in a reduced basis, spin-polarised): 56 min on 16 vCPUs (AMD EPYC).", "Together these used 129 vCPU-hours."]}}